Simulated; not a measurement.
{"title": "On ScF₃(100) at its fivefold site, one Sc atom takes 2 PMe₃", "sort": "ligand addition", "process": "A model of a step in thermal atomic layer etching. Materials and reagents are varied systematically, so this pair needn't be a known or workable etch.", "surface": "ScF₃(100) at its fivefold site. The reacting atom is one of the top Sc atoms, chosen for its low coordination. It starts with 5 F as neighbours, of which no F is terminal.", "notation": "Each energy is that of its equation's right side less the left, so it's negative where energy is released. What isn't in square brackets is a gas. PMe₃ is trimethylphosphine.", "series": [{"series": "On fluorides and fluorinated surfaces, a metal atom takes 2 PMe₃", "what_changes": "the surface", "here": "ScF₃(100) at its fivefold site"}, {"series": "On ScF₃(100) at its fivefold site, one Sc atom takes 2 of a neutral base", "what_changes": "the ligand", "here": "PMe₃"}, {"series": "On ScF₃(100) at its fivefold site, one Sc atom takes one PMe₃ after another", "what_changes": "their number", "here": 2}], "method": {"slab": "The slab was cut from the crystal, at r²SCAN+rVV10's lattice, as a stoichiometric and nonpolar one whose ending the learned potential PET-MAD chose. Both its sides were relaxed in r²SCAN+rVV10 before its lowest atoms were held. For this record DFT relaxed all but the 35 held atoms of the slab's 120 (Sc₃₀F₉₀), in a periodic cell of 12.72 by 12.72 Å at 90° (1.62 nm²) that is 32.5 Å high.", "dft": "Plane-wave PAW DFT in our DFT code, with a cutoff of 570 eV (around which the plane waves fade out), the Γ point alone, Gaussian smearing of 0.02 eV and a dipole correction. Each gas is one molecule in a box, at the same cutoff. Structures were converged on r²SCAN+rVV10's own forces, to 0.03 eV/Å unless a doubt says otherwise, by our optimiser, in which a learned potential only chooses the next point. Each energy is then a single point with a search for lower electronic states, magnetic ones included. The values in HSE06-D3(BJ), rev-vdW-DF2, RPBE and ωB97M-V are such single points on r²SCAN+rVV10's structures, and not those methods' own minima or saddles. RPBE has no dispersion term, so can put a state that dispersion binds, as it does a large adsorbed molecule, far too high.", "search": "Each changed surface was searched with the potential PET-MAD-S 1.6, learned from r²SCAN without spin, with D3(BJ) added, in 144 to 624 relaxations from random starts, short hot dynamics, ligands placed anew and hops of anions. Only forms in which every ligand is whole and bonded to the reacting atom, and no other metal atom has moved by over 1.6 Å, were counted. Those counts include a deeper search, from new starts and with more moves of anions, for the surface with 2 PMe₃ on its Sc atom and the surface without its Sc atom and 3 F. The vacancy was also searched without the limit on moves. More starts were then made from these states' forms and their relatives' (with other ligands, or more or fewer, on this slab or a like one), and most were first relaxed and ranked with a second learned potential. Such a start led DFT to the given form of [the surface with 2 PMe₃ on its Sc atom], [the surface without its Sc atom and 3 F] and [the surface without its Sc atom and 3 F, with its other metal atoms free to change sites]. This record's counts and times leave out that ranking, and the starts that weren't kept. Molecules' shapes and spins were searched with the learned potential OrbMol-v2. DFT relaxed the lowest one or few of each, and its own lowest is given. A lower form may exist.", "crystal": "The bulk crystal is ScF₃ in the space group Pm-3m, relaxed in r²SCAN+rVV10, with a 5×5×5 mesh of k-points."}, "known_errors": ["This sort of step hasn't been checked against measurements on surfaces.", "A search with twice the effort and another seed led DFT to a form of one of the changed surfaces over 0.1 eV lower in 11 of 46 repeated cases (by up to 1.33 eV). Those repeats were made without any deeper search. On halides, slabs with 1.5 to 2.1 times the atoms changed 12 cases' energies by 0.076 eV on average (2.1% of their mean size), and by at most 0.22. VASP, on the same structures and where it found the same total moments, changed 26 cases' energies by 0.035 eV on average (1.3% of their mean size), and by at most 0.18. A finer k-mesh changed 24 cases' energies by 0.007 eV on average (0.2% of their mean size), and by at most 0.08.", "With two or more ligands on the atom, one search alone can miss a far lower form. ", "Molecules and crystals passed our check of the changes between like cases, against measured or tabulated enthalpies, which include the vibrations that these energies lack. r²SCAN+rVV10's mean errors, with their shares of the enthalpies' mean size, were 0.17 eV (5%) for 19 sublimations of halides, 0.10 eV (9%) for 13 gaseous dimers and adducts, 0.31 eV (33%) for 9 gas reactions that each exchange two to four F for Cl (half of it from InF₃ alone) and 0.33 eV (35%) for 4 reactions that form gaseous acetylacetonates. In the first two groups its values mostly lie above the enthalpies. On r²SCAN+rVV10's structures the four shares were 4, 8, 50 and 52% in HSE06-D3(BJ); 11, 10, 39 and 46% in rev-vdW-DF2; 43, 42, 41 and 53% in RPBE; 4, 5, 35 and 24% in ωB97M-V.", "Energies are electronic ones, extrapolated to no smearing, with no zero-point, thermal or entropy terms and no spin–orbit coupling. They hold for this slab and coverage, and the slab's size wasn't varied for this case.", "These are differences between minima. No barrier was calculated, nor any decomposition of the ligands, and each gas is the one written molecule, though some would condense or form larger ones."], "doubts": ["Some of these results are doubtful; see the notes after them."], "values": [{"quantity": "energy to take up the last ligand", "definition": "[the surface with 1 PMe₃ on its Sc atom] + PMe₃ → [the surface with 2 PMe₃ on its Sc atom]", "eV": {"r²SCAN+rVV10": 0.34, "HSE06-D3(BJ)": 0.88, "rev-vdW-DF2": 0.77, "RPBE": 2.41, "ωB97M-V": 0.55}, "agreement": "The 4 methods with dispersion agree on the sign, and span 0.54 eV, or 159% of r²SCAN+rVV10's value. RPBE, without dispersion, has the same sign as r²SCAN+rVV10."}, {"quantity": "energy for the atom to leave with its ligands", "definition": "[the surface with 2 PMe₃ on its Sc atom] → [the surface without its Sc atom and 3 F] + ScF₃(PMe₃)₂", "eV": {"r²SCAN+rVV10": 4.17, "HSE06-D3(BJ)": 4.19, "rev-vdW-DF2": 3.48, "RPBE": 1.34, "ωB97M-V": 4.1}, "agreement": "The 4 methods with dispersion agree on the sign, and span 0.71 eV, or 17% of r²SCAN+rVV10's value. RPBE, without dispersion, has the same sign as r²SCAN+rVV10."}, {"quantity": "energy for the atom to leave as its plain halide", "definition": "[the starting surface] → [the surface without its Sc atom and 3 F] + ScF₃", "eV": {"r²SCAN+rVV10": 5.04, "HSE06-D3(BJ)": 5.53, "rev-vdW-DF2": 4.78, "RPBE": 4.57, "ωB97M-V": 5.09}, "agreement": "The 4 methods with dispersion agree on the sign, and span 0.75 eV, or 15% of r²SCAN+rVV10's value. RPBE, without dispersion, has the same sign as r²SCAN+rVV10."}, {"quantity": "energy of the whole removal from this site", "definition": "[the starting surface] + 2 PMe₃ → [the surface without its Sc atom and 3 F] + ScF₃(PMe₃)₂", "eV": {"r²SCAN+rVV10": 2.81, "HSE06-D3(BJ)": 3.29, "rev-vdW-DF2": 2.76, "RPBE": 3.02, "ωB97M-V": 2.98}, "agreement": "The 4 methods with dispersion agree on the sign, and span 0.53 eV, or 19% of r²SCAN+rVV10's value. RPBE, without dispersion, has the same sign as r²SCAN+rVV10."}, {"quantity": "energy of the vacancy's healing", "definition": "[the surface without its Sc atom and 3 F] → [the surface without its Sc atom and 3 F, with its other metal atoms free to change sites]", "eV": {"r²SCAN+rVV10": -0.47, "HSE06-D3(BJ)": -0.46, "rev-vdW-DF2": -0.44, "ωB97M-V": -0.5}}, {"quantity": "energy of the whole removal from the bulk crystal", "definition": "[one Sc atom's share of the bulk crystal] + 2 PMe₃ → ScF₃(PMe₃)₂", "eV": {"r²SCAN+rVV10": 1.53, "HSE06-D3(BJ)": 1.46, "rev-vdW-DF2": 1.25, "RPBE": 0.93, "ωB97M-V": 1.68}, "agreement": "The 4 methods with dispersion agree on the sign, and span 0.43 eV, or 28% of r²SCAN+rVV10's value. RPBE, without dispersion, has the same sign as r²SCAN+rVV10."}], "notes": ["In the search for the surface with 2 PMe₃ on its Sc atom, the learned potential met a form 2.42 eV below the given one, in which a ligand was no longer bonded to the reacting atom, and which DFT didn't calculate. That form was passed over, so the state may be metastable.", "With 2 PMe₃, the Sc atom has moved 2.8 Å from its site.", "In r²SCAN+rVV10 the last PMe₃'s uptake costs energy. Only forms that hold it on this Sc atom were counted, so that state may be a forced one, whose energy includes the cost of opening the site, or a lower form was missed.", "The energies of leaving and removal are to the vacancy at the atom's own site. Adding the energy of healing gives them once its neighbours have moved. The healed form includes a wider rearrangement of the slab."], "states": {"about": "All of these are r²SCAN+rVV10's, unless a key names another method. An atom's number is its place in the cell, and a bonded neighbour is any atom within about 1.3 times the sum of the covalent radii. A slab's gap and edges are those of the whole thin slab at its k-points, surface states and underside included, so they aren't the material's own. Where a molecule has no bound empty level, its LUMO is a state of its box. The dipole is the whole cell's, and is positive where its positive end is on top. Numbers differ from state to state. Positions are those of the reacting atom, its ligands and their bonded neighbours, or of the atoms around a vacancy, with the vacuum along +z.", "each": [{"state": "the starting surface", "formula": "Sc₃₀F₉₀", "bonded_neighbours_Å": {"Sc23": "F70 1.92, F97 1.98, F98 1.99, F99 1.99, F92 1.99"}, "bonds_that_tie_it_to_the_surface_Å": {"Sc23": [1.92, 1.98, 1.99, 1.99, 1.99]}, "bader_charges_e": {"Sc23": 2.27}, "gap_eV": {"r²SCAN+rVV10": 5.96, "HSE06-D3(BJ)": 7.66}, "band_edges_from_the_vacuum_eV": {"r²SCAN+rVV10": {"highest_filled": -10.08, "lowest_empty": -4.12}, "HSE06-D3(BJ)": {"highest_filled": -11.18, "lowest_empty": -3.52}}, "dipole_e_Å": 0.01, "positions_Å": "Sc23 8.91 1.27 15.91; F70 8.82 1.41 13.99; F92 10.78 0.63 16.08; F97 9.55 3.12 16.28; F98 7.06 1.87 16.30; F99 8.31 -0.61 16.11"}, {"state": "the surface with 1 PMe₃ on its Sc atom", "formula": "Sc₃₀PC₃H₉F₉₀", "other_starts_relaxed_by_dft_lie_higher_by_eV": [0.0], "bonded_neighbours_Å": {"Sc23": "F99 2.02, F92 2.02, F98 2.02, F70 2.02, F97 2.02, P121 2.76"}, "bonds_that_tie_it_to_the_surface_Å": {"Sc23": [2.02, 2.02, 2.02, 2.02, 2.02]}, "ligands'_bonds_to_metal_atoms_Å": ["PMe₃: P121–Sc23 2.76"], "rise_from_its_starting_place_Å": 0.12, "bader_charges_e": {"Sc23": 2.22, "P121": 1.62, "sum over the ligands": 0.17}, "gap_eV": {"r²SCAN+rVV10": 3.57, "HSE06-D3(BJ)": 4.77}, "dipole_e_Å": 0.72}, {"state": "the surface with 2 PMe₃ on its Sc atom", "formula": "Sc₃₀P₂C₆H₁₈F₉₀", "other_starts_relaxed_by_dft_lie_higher_by_eV": [0.21, 0.39, 0.47, 0.53, 0.56, 0.64, 0.65], "bonded_neighbours_Å": {"Sc23": "F92 2.06, F99 2.10, F94 2.12, F112 2.18, F93 2.28, F115 2.34, P134 2.71, P121 2.77"}, "bonds_that_tie_it_to_the_surface_Å": {"Sc23": [2.06, 2.1, 2.12, 2.18, 2.28, 2.34]}, "ligands'_bonds_to_metal_atoms_Å": ["PMe₃: P121–Sc23 2.77", "PMe₃: P134–Sc23 2.71"], "rise_from_its_starting_place_Å": 0.98, "bader_charges_e": {"Sc23": 2.12, "P121": 1.66, "P134": 1.66}, "gap_eV": {"r²SCAN+rVV10": 3.65, "HSE06-D3(BJ)": 4.86}, "band_edges_from_the_vacuum_eV": {"r²SCAN+rVV10": {"highest_filled": -6.27, "lowest_empty": -2.61}, "HSE06-D3(BJ)": {"highest_filled": -6.83, "lowest_empty": -1.96}}, "dipole_e_Å": 1.41, "positions_Å": "Sc23 10.09 -1.09 16.89; F92 10.96 0.21 15.55; F93 12.09 -1.97 16.24; F94 9.82 -3.04 16.10; F99 8.51 -0.80 15.54; F112 8.23 -1.88 17.70; F115 11.96 -0.03 17.80; P121 10.83 -2.39 19.22; C122 10.86 -1.24 20.63; C123 12.50 -3.11 19.26; C124 9.75 -3.74 19.79; H125 11.16 -1.76 21.55; H126 11.57 -0.44 20.42; H127 9.87 -0.80 20.78; H128 12.76 -3.44 20.27; H129 12.58 -3.97 18.60; H130 13.23 -2.36 18.94; H131 9.77 -4.55 19.07; H132 8.73 -3.37 19.87; H133 10.08 -4.12 20.77; P134 9.01 1.12 18.04; C135 8.47 2.18 16.66; C136 10.07 2.18 19.06; C137 7.53 0.86 19.05; H138 9.34 2.41 16.04; H139 8.03 3.10 17.03; H140 7.75 1.63 16.06; H141 9.55 3.09 19.34; H142 10.97 2.45 18.50; H143 10.38 1.63 19.95; H144 7.80 0.26 19.93; H145 7.11 1.81 19.37; H146 6.78 0.32 18.48"}, {"state": "PMe₃", "formula": "PC₃H₉", "bader_charges_e": {"P1": 1.6}}, {"state": "the surface without its Sc atom and 3 F", "formula": "Sc₂₉F₈₇", "other_starts_relaxed_by_dft_lie_higher_by_eV": [0.4, 0.5, 0.62, 0.79], "bonded_neighbours_Å": {"Sc13": "F39 1.91, F69 2.00, F68 2.00, F70 2.00, F61 2.01", "Sc25": "F100 1.99, F109 2.03, F77 2.04, F90 2.04, F99 2.08, F101 2.21", "Sc23": "F97 2.00, F108 2.01, F95 2.02, F71 2.03, F92 2.11, F96 2.16", "Sc24": "F74 1.98, F98 2.00, F94 2.00, F108 2.13, F97 2.13, F99 2.14", "Sc28": "F86 2.00, F105 2.01, F106 2.03, F89 2.04, F109 2.11, F100 2.14", "F95": "Sc23 2.02, Sc22 2.11", "F90": "Sc25 2.04, Sc29 2.09"}, "gap_eV": {"r²SCAN+rVV10": 5.6, "HSE06-D3(BJ)": 7.32}, "dipole_e_Å": 0.18, "positions_Å": "Sc13 8.92 1.25 11.89; Sc23 7.74 -3.77 15.88; Sc24 6.18 -6.68 15.83; Sc25 3.96 2.60 15.89; Sc28 1.01 4.07 15.81; F90 2.55 1.25 15.30; F95 9.05 -5.18 15.27"}, {"state": "ScF₃(PMe₃)₂", "formula": "ScP₂C₆H₁₈F₃", "other_starts_relaxed_by_dft_lie_higher_by_eV": [0.16], "bonded_neighbours_Å": {"Sc1": "F2 1.88, F3 1.89, F4 1.89, P5 2.77, P18 2.77"}, "bader_charges_e": {"Sc1": 2.07, "F2": -0.76, "F3": -0.76, "F4": -0.77, "P5": 1.65, "P18": 1.65}, "homo_lumo_gap_eV": {"r²SCAN+rVV10": 5.29, "HSE06-D3(BJ)": 6.01}, "positions_Å": "Sc1 11.09 9.10 9.42; F2 11.15 10.52 10.66; F3 12.15 9.17 7.85; F4 9.99 7.60 9.74; P5 13.29 8.02 10.70; C6 14.00 6.48 10.00; C7 13.15 7.65 12.48; C8 14.69 9.18 10.62; H9 13.27 5.68 10.09; H10 14.91 6.19 10.52; H11 14.21 6.64 8.95; H12 12.41 6.87 12.63; H13 14.11 7.31 12.89; H14 12.82 8.54 13.00; H15 14.91 9.40 9.58; H16 14.40 10.11 11.11; H17 15.58 8.78 11.11; P18 8.85 9.98 8.05; C19 8.46 8.76 6.75; C20 7.34 9.96 9.08; C21 8.73 11.57 7.16; H22 7.51 8.97 6.26; H23 8.41 7.77 7.21; H24 9.26 8.75 6.02; H25 6.44 10.12 8.48; H26 7.42 10.74 9.84; H27 7.28 9.00 9.58; H28 8.84 12.39 7.87; H29 9.53 11.64 6.43; H30 7.77 11.67 6.65"}, {"state": "ScF₃", "formula": "ScF₃", "bonded_neighbours_Å": {"Sc1": "F3 1.84, F4 1.84, F2 1.84"}, "bader_charges_e": {"Sc1": 2.16, "F4": -0.72}}, {"state": "the surface without its Sc atom and 3 F, with its other metal atoms free to change sites", "formula": "Sc₂₉F₈₇", "other_starts_relaxed_by_dft_lie_higher_by_eV": [0.77, 0.79, 0.99, 1.0, 1.0, 1.1, 1.26], "bonded_neighbours_Å": {"Sc29": "F69 1.92, F96 1.96, F97 2.02, F91 2.02, F95 2.12", "F95": "Sc22 2.11, Sc29 2.12", "F69": "Sc29 1.92, Sc13 2.10", "F97": "Sc29 2.02, Sc23 2.17", "F96": "Sc29 1.96, Sc25 2.12", "F91": "Sc29 2.02, Sc26 2.12", "Sc26": "F81 1.95, F103 2.03, F104 2.04, F98 2.08, F109 2.09, F91 2.12", "Sc21": "F63 1.96, F105 2.04, F93 2.07, F107 2.10, F108 2.10, F92 2.10"}, "gap_eV": {"r²SCAN+rVV10": 5.53, "HSE06-D3(BJ)": 7.13}, "dipole_e_Å": 1.14}]}, "notes_on_the_results": {"doubts": ["In the surface without its Sc atom and 3 F, 3 atoms that lay over 6 Å from the site have moved by over 0.9 Å, so its energy includes a wider rearrangement, and may depend on the cell.", "Against the bulk crystal the vacancy costs 1.28 eV in r²SCAN+rVV10 but 1.83 in HSE06-D3(BJ), so its form may be peculiar to the former."]}, "run_times": ["r²SCAN+rVV10 relaxation in our DFT code, with the learned potential PET-MAD choosing the steps, 25 runs (116 to 146 atoms): 44 to 408 s each on 16 vCPUs (AMD EPYC, AMD EPYC 9755, Intel Xeon).", "r²SCAN+rVV10 single point in our DFT code, with a search for lower electronic states, 25 runs (116 to 146 atoms): 87 to 432 s each on 16 vCPUs (AMD EPYC, AMD EPYC 9755, Intel Xeon).", "search for low forms with the learned potential PET-MAD and D3(BJ), 5 runs (116 to 146 atoms): 1,313 to 5,994 s each on 16 vCPUs (AMD EPYC, Intel Xeon).", "search for low forms with the learned potential PET-MAD and D3(BJ), 3 runs (116 to 120 atoms): 1,536 to 3,007 s each on 32 vCPUs (AMD EPYC).", "rev-vdW-DF2 single point in our DFT code, with a search for lower electronic states, 5 runs (116 to 146 atoms): 55 to 228 s each on 16 vCPUs (AMD EPYC, AMD EPYC 9755, Intel Xeon).", "RPBE single point in our DFT code, with a search for lower electronic states, 5 runs (116 to 146 atoms): 38 to 138 s each on 16 vCPUs (AMD EPYC, AMD EPYC 9755).", "HSE06-D3(BJ) single point in our DFT code, with a search for lower electronic states, 4 runs (116 to 146 atoms): 18 to 24 s each on one H100.", "ωB97M-V single point in our DFT code, with a search for lower electronic states (120 atoms): 54 s on one H200.", "HSE06-D3(BJ) single point in our DFT code, with a search for lower electronic states (133 atoms): 1,081 s on 16 vCPUs (Intel Xeon).", "a run of our DFT code that needed more memory, 2 runs (30 to 133 atoms): 516 to 670 s each on 16 vCPUs (AMD EPYC, Intel Xeon).", "ωB97M-V single point in our DFT code, with a search for lower electronic states (133 atoms): 1,735 s on 32 vCPUs (AMD EPYC 9755).", "ωB97M-V single point in our DFT code, with a search for lower electronic states, 3 runs (116 to 146 atoms): 52 to 75 s each on one H100.", "search for a molecule's low forms with the learned potential OrbMol-v2, 3 runs (4 to 30 atoms): 13 to 82 s each on 8 vCPUs (AMD EPYC, Intel Xeon).", "r²SCAN+rVV10 relaxation of a molecule in our DFT code, with the learned potential OrbMol-v2 choosing the steps, 4 runs (4 to 30 atoms): 16 to 99 s each on 16 vCPUs (AMD EPYC, Intel Xeon).", "r²SCAN+rVV10 single point of a molecule in our DFT code, with a search for lower electronic states, 2 runs (4 to 13 atoms): 37 to 38 s each on 8 vCPUs (AMD EPYC).", "rev-vdW-DF2 single point of a molecule in our DFT code, with a search for lower electronic states, 2 runs (4 to 13 atoms): 20 to 22 s each on 8 vCPUs (AMD EPYC).", "RPBE single point of a molecule in our DFT code, with a search for lower electronic states, 2 runs (4 to 13 atoms): 9 to 13 s each on 8 vCPUs (AMD EPYC).", "HSE06-D3(BJ) single point of a molecule in our DFT code, with a search for lower electronic states, 2 runs (4 to 13 atoms): 24 to 32 s each on 8 vCPUs (AMD EPYC).", "ωB97M-V single point of a molecule in our DFT code, with a search for lower electronic states, 2 runs (4 to 13 atoms): 60 to 83 s each on 8 vCPUs (AMD EPYC).", "r²SCAN+rVV10 single point of a molecule in our DFT code, with a search for lower electronic states, 2 runs (30 atoms): 101 to 175 s each on 16 vCPUs (Intel Xeon).", "rev-vdW-DF2 single point of a molecule in our DFT code, with a search for lower electronic states (30 atoms): 83 s on 16 vCPUs (Intel Xeon).", "RPBE single point of a molecule in our DFT code, with a search for lower electronic states (30 atoms): 39 s on 16 vCPUs (Intel Xeon).", "HSE06-D3(BJ) single point of a molecule in our DFT code, with a search for lower electronic states (30 atoms): 272 s on 16 vCPUs (Intel Xeon).", "ωB97M-V single point of a molecule in our DFT code, with a search for lower electronic states (30 atoms): 327 s on 32 vCPUs (AMD EPYC 9755).", "r²SCAN+rVV10 single point of the bulk crystal in our DFT code, with a search for lower electronic states (4 atoms): 5 s on 16 vCPUs (AMD EPYC).", "rev-vdW-DF2 single point of the bulk crystal in our DFT code, with a search for lower electronic states (4 atoms): 4 s on 16 vCPUs (AMD EPYC).", "RPBE single point of the bulk crystal in our DFT code, with a search for lower electronic states (4 atoms): 5 s on 16 vCPUs (AMD EPYC).", "HSE06-D3(BJ) single point of the bulk crystal in our DFT code, with a search for lower electronic states (4 atoms): 13 s on one H200.", "ωB97M-V single point of the bulk crystal in our DFT code, with a search for lower electronic states (4 atoms): 16 s on one H200."]}